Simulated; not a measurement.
{"formula": "CeUH2Cl4", "space_group": "P-6m2", "property": "magnetic ground state among collinear orders", "method": {"name": "r²SCAN+rVV10", "program": "dft", "known_error": "On compounds of Ce, Yb and the actinides in our tests, it told rightly whether a magnet has a net moment or is an antiferromagnet in 29 of 41, and gave moments to 30 of 43 that have no magnetic order. Its competing phases and elements may have used any of our builds. Put on one zero, their energies agreed within 0.13 meV per atom in nine of ten, but about one magnetic run in fifty ended in another state."}, "notes": ["The moments are spins alone, and a site's is that within a sphere whose radius is about 0.4 of its atom's shortest bond.", "The values with spin–orbit coupling rest on a further run, with no atom moved and the spins started along c. All the others leave it out. A small change in Ce's spin doesn't show that the coupling matters little.", "r²SCAN leaves the 4f electron of trivalent Ce at the Fermi level, which can make an insulator a metal. A partly filled 4f shell has several states in r²SCAN, and a calculation can end in one that is up to 0.1 eV per atom above the lowest.", "A partly filled 5f shell has several states in r²SCAN, and a calculation can end in one that is up to 0.1 eV per atom above the lowest, with another gap and another ranking of the magnetic orders. In our tests, r²SCAN's volumes for metals with moments on uranium ran from 4% too small to 7% too large.", "The moments on uranium are the spins alone, without the orbital moment, which opposes the spin and is usually as large or larger. The real moments on uranium, and their order, may be quite different, and in many such metals they vanish.", "The fillings of the 5f orbitals in these states weren't compared, so some of the difference between them may not be a coupling of the spins.", "r²SCAN puts the filled 5f levels of uranium too high and the empty ones too low, so the real gap may be much wider than r²SCAN's, as it was by 1.5 to 2 eV in our tests of three dioxides.", "The ground state's two gaps alone don't show whether spin–orbit coupling has inverted the bands.", "The moment on Ce is the spin alone, without the orbital moment, which opposes the spin and is usually larger."], "caution": "Some of these results are doubtful; see the notes after them.", "values": {"magnetic_order": "antiferromagnetic", "kind_of_order_is_decided_in_this_method": true, "net_moment_μB_per_formula_unit": 0.0, "site_moments_μB": {"Ce": [0.92, -0.92], "U": [2.3, -2.3]}, "with_spin_orbit": {"sizes_of_spin_moments_μB": {"Ce": 0.92, "U": 2.17}}, "without_it_on_the_same_k_points": {"sizes_of_spin_moments_μB": {"Ce": 0.92, "U": 2.3}}, "list_of_orders_from_another_structure_or_filling": [{"order": "spins opposed in 2/3 of the U–U pairs at 3.94 Å, 1/3 at 6.82 Å and all of the Ce–U pairs at 6.45 Å", "energy_meV_per_magnetic_atom": -210}, {"order": "spins opposed in 2/3 of the U–U pairs at 3.94 Å, 2/3 at 6.82 Å and half of the Ce–U pairs at 6.45 Å", "energy_meV_per_magnetic_atom": -209}, {"order": "the ground state's order (spins opposed in 2/3 of the U–U pairs at 3.94 Å, 2/3 at 6.82 Å and all of the Ce–U pairs at 6.45 Å)", "energy_meV_per_magnetic_atom": -209}, {"order": "parallel spins", "energy_meV_per_magnetic_atom": 0}, {"order": "Ce opposed to U (spins opposed in none of the U–U pairs at 3.94 Å, none at 6.82 Å and all of the Ce–U pairs at 6.45 Å)", "energy_meV_per_magnetic_atom": 0.0}]}, "structure": {"cell": {"a": 3.942, "c": 12.875}, "sites": [["Ce", "1a", 0, 0, 0], ["U", "1b", 0, 0, 0.5], ["H", "1c", "1/3", "2/3", 0], ["H", "1f", "2/3", "1/3", 0.5], ["Cl", "2h", "1/3", "2/3", 0.3621], ["Cl", "2i", "2/3", "1/3", 0.1386]], "relaxed_in": "r²SCAN+rVV10", "starting_structure": "a calculated one from the Open Quantum Materials Database"}, "ground_state": {"method": "r²SCAN+rVV10", "program": "dft", "energy_above_hull_meV_per_atom": 37}, "notes_on_the_results": {"notes": ["By their coarse meshes of k-points, the list's energies can be several meV off.", "U spins are opposed in 2/3 of the U–U pairs at 3.94 Å. Ce spins are opposed in 2/3 of the Ce–Ce pairs at 3.94 Å. The spins form alternating (102) layers, 3.0 Å apart.", "This is the lowest state found from 12 collinear starts. The list's distances and energies, per Ce or U atom, are from rougher runs with fewer k-points, on the structure to which parallel spins first relaxed. With the two compared states relaxed and with the full k-points, this state lies 22 meV per Ce or U atom below parallel spins. The order that is lowest in the list has no final run to set against this one, so the pattern of the opposed spins is in doubt. The list leaves out further states, from −209 up.", "Parallel spins gain 187 meV per Ce or U atom on leaving the crystal's symmetry, under which the electrons share a degenerate level's orbitals equally. That comes from filling some of those orbitals rather than others, together with the distortion, and mostly from the filling if the atoms hardly move. The comparison of the orders allows for it.", "Spin–orbit coupling, which the search of orders leaves out, splits an f shell's levels by itself, so the real crystal may gain nothing by distorting.", "In its magnetic order, a distortion strains the crystal by up to 0.2% and shifts atoms by up to 0.01 Å, which is averaged out in the structure that is given.", "The list is from before parallel spins gained 187 meV per Ce or U atom, so its differences hold much of that gain, and aren't couplings of the spins."]}}